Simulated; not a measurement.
{"series": "The ions of TiCl₄₋ₙ(NH2)ₙ, in the gas", "what_changes": "the number of Cl ligands that NH2 replaces, n", "about": "These values are gathered from the members' own records, and the series may have further members that aren't given here. A pair of members is compared in the methods that have both. The methods disagree on it if two put it in opposite orders, each by more than any stated margin, and it's otherwise too close to tell if one is within that margin. Signs are counted likewise. A percentage is null where the mean size is within the margin. Agreement between methods doesn't show that they're right.", "quantities": [{"quantity": "the vertical ionisation energy, in eV", "methods_and_checks": ["Single points in PySCF, in a triple-zeta basis with diffuse functions (quadruple zeta for CCSD(T)), on ωB97X-D3(BJ) structures, with a shared spin–orbit shift and, unless the value is vertical, zero-point energy. A member may never have been made. The check that follows covers only the members that are marked as within it. On 24 measured vertical ionisation energies of transition metals' compounds (d⁰ and d¹⁰ halides and oxides, metallocenes and two carbonyls), ωB97M-V is off by a mean of 0.22 eV (2.3%), which passes the limit of 5% that was set beforehand, as do its trends."], "members": [{"member": "TiCl4", "note": "It's within the check.", "ωB97M-V": 11.83, "PBE0-D3(BJ)": 11.47, "r²SCAN-D4": 11.17, "B2GP-PLYP-D3(BJ)": 11.67, "CCSD(T)": 11.81}, {"member": "TiCl3(NH2)", "ωB97M-V": 10.54, "PBE0-D3(BJ)": 10.27, "r²SCAN-D4": 10.07, "B2GP-PLYP-D3(BJ)": 10.44, "CCSD(T)": 10.52}, {"member": "TiCl2(NH2)2", "ωB97M-V": 9.96, "PBE0-D3(BJ)": 9.71, "r²SCAN-D4": 9.53, "B2GP-PLYP-D3(BJ)": 9.85, "CCSD(T)": 9.93}, {"member": "TiCl(NH2)3", "ωB97M-V": 9.71, "PBE0-D3(BJ)": 9.34, "r²SCAN-D4": 9.1, "B2GP-PLYP-D3(BJ)": 9.62, "CCSD(T)": 9.7}, {"member": "Ti(NH2)4", "note": "In the reference determinant of B2GP-PLYP-D3(BJ), Ti(NH2)4⁺ at the neutral's structure is a mixture of spins (⟨S²⟩ is 0.91, against 0.75 for a pure doublet), which makes B2GP-PLYP-D3(BJ) less sure.", "ωB97M-V": 9.01, "PBE0-D3(BJ)": 8.63, "r²SCAN-D4": 8.33, "B2GP-PLYP-D3(BJ)": 8.93, "CCSD(T)": 9.0}], "agreement": {"margin": 0.05, "all methods": {"on_each_member's_sign": {"agree": 5, "disagree": 0}, "on_each_pair's_order": {"agree": 10, "disagree": 0}}, "PBE0-D3(BJ) against ωB97M-V": {"on_each_member's_sign": {"agree": 5, "disagree": 0}, "on_each_pair's_order": {"agree": 10, "disagree": 0}, "mean_difference": -0.326, "mean_absolute_difference_as_percent_of_the_mean_size": 3.2, "mean_absolute_difference_in_changes_between_members_as_percent_of_their_mean_size": 5.6}, "r²SCAN-D4 against ωB97M-V": {"on_each_member's_sign": {"agree": 5, "disagree": 0}, "on_each_pair's_order": {"agree": 10, "disagree": 0}, "mean_difference": -0.57, "mean_absolute_difference_as_percent_of_the_mean_size": 5.6, "mean_absolute_difference_in_changes_between_members_as_percent_of_their_mean_size": 10.7}, "B2GP-PLYP-D3(BJ) against ωB97M-V": {"on_each_member's_sign": {"agree": 5, "disagree": 0}, "on_each_pair's_order": {"agree": 10, "disagree": 0}, "mean_difference": -0.108, "mean_absolute_difference_as_percent_of_the_mean_size": 1.1, "mean_absolute_difference_in_changes_between_members_as_percent_of_their_mean_size": 2.8}, "CCSD(T) against ωB97M-V": {"on_each_member's_sign": {"agree": 5, "disagree": 0}, "on_each_pair's_order": {"agree": 10, "disagree": 0}, "mean_difference": -0.018, "mean_absolute_difference_as_percent_of_the_mean_size": 0.2, "mean_absolute_difference_in_changes_between_members_as_percent_of_their_mean_size": 0.8}}}, {"quantity": "the adiabatic ionisation energy, in eV", "methods_and_checks": ["Single points in PySCF, in a triple-zeta basis with diffuse functions (quadruple zeta for CCSD(T)), on ωB97X-D3(BJ) structures, with a shared spin–orbit shift and, unless the value is vertical, zero-point energy. A member may never have been made. Each ion has the lowest form that any start reached. Other isomers weren't searched for, and may lie lower. The check that follows covers only the members that are marked as within it. On 23 measured adiabatic ionisation energies of transition metals' compounds (small oxides, carbonyls, Cp compounds and three monofluorides), ωB97M-V is off by a mean of 0.22 eV (2.9%), which passes the limit of 5% that was set beforehand, as do its trends."], "members": [{"member": "TiCl4", "ωB97M-V": 11.32, "PBE0-D3(BJ)": 11.15, "r²SCAN-D4": 11.11, "B2GP-PLYP-D3(BJ)": 11.29, "CCSD(T)": 11.39}, {"member": "TiCl3(NH2)", "ωB97M-V": 9.87, "PBE0-D3(BJ)": 9.73, "r²SCAN-D4": 9.63, "B2GP-PLYP-D3(BJ)": 9.76, "CCSD(T)": 9.85}, {"member": "TiCl2(NH2)2", "note": "In the reference determinant of B2GP-PLYP-D3(BJ), TiCl2(NH2)2⁺ is a mixture of spins (⟨S²⟩ is 0.90, against 0.75 for a pure doublet), which makes B2GP-PLYP-D3(BJ) less sure.", "ωB97M-V": 9.2, "PBE0-D3(BJ)": 8.99, "r²SCAN-D4": 8.86, "B2GP-PLYP-D3(BJ)": 9.18, "CCSD(T)": 9.18}, {"member": "TiCl(NH2)3", "ωB97M-V": 8.69, "PBE0-D3(BJ)": 8.5, "r²SCAN-D4": 8.37, "B2GP-PLYP-D3(BJ)": 8.6, "CCSD(T)": 8.69}, {"member": "Ti(NH2)4", "ωB97M-V": 8.12, "PBE0-D3(BJ)": 7.9, "r²SCAN-D4": 7.77, "B2GP-PLYP-D3(BJ)": 8.03, "CCSD(T)": 8.14}], "agreement": {"margin": 0.05, "all methods": {"on_each_member's_sign": {"agree": 5, "disagree": 0}, "on_each_pair's_order": {"agree": 10, "disagree": 0}}, "PBE0-D3(BJ) against ωB97M-V": {"on_each_member's_sign": {"agree": 5, "disagree": 0}, "on_each_pair's_order": {"agree": 10, "disagree": 0}, "mean_difference": -0.186, "mean_absolute_difference_as_percent_of_the_mean_size": 2.0, "mean_absolute_difference_in_changes_between_members_as_percent_of_their_mean_size": 2.6}, "r²SCAN-D4 against ωB97M-V": {"on_each_member's_sign": {"agree": 5, "disagree": 0}, "on_each_pair's_order": {"agree": 10, "disagree": 0}, "mean_difference": -0.292, "mean_absolute_difference_as_percent_of_the_mean_size": 3.1, "mean_absolute_difference_in_changes_between_members_as_percent_of_their_mean_size": 5.0}, "B2GP-PLYP-D3(BJ) against ωB97M-V": {"on_each_member's_sign": {"agree": 5, "disagree": 0}, "on_each_pair's_order": {"agree": 10, "disagree": 0}, "mean_difference": -0.068, "mean_absolute_difference_as_percent_of_the_mean_size": 0.7, "mean_absolute_difference_in_changes_between_members_as_percent_of_their_mean_size": 3.2}, "CCSD(T) against ωB97M-V": {"on_each_member's_sign": {"agree": 5, "disagree": 0}, "on_each_pair's_order": {"agree": 10, "disagree": 0}, "mean_difference": 0.01, "mean_absolute_difference_as_percent_of_the_mean_size": 0.3, "mean_absolute_difference_in_changes_between_members_as_percent_of_their_mean_size": 2.9}}}, {"quantity": "the adiabatic electron affinity, in eV", "methods_and_checks": ["Single points in PySCF, in a triple-zeta basis with diffuse functions (quadruple zeta for CCSD(T)), on ωB97X-D3(BJ) structures, with a shared spin–orbit shift and, unless the value is vertical, zero-point energy. A member may never have been made. Each ion has the lowest form that any start reached. Other isomers weren't searched for, and may lie lower. The check that follows covers only the members that are marked as within it. On 36 measured adiabatic electron affinities of transition metals' compounds (mostly oxides and carbonyls, with only two halides), ωB97M-V is off by a mean of 0.20 eV (9.8%), which passes the limit of 12% that was set beforehand, as do its trends."], "members": [{"member": "TiCl4", "note": "ωB97M-V is 0.38 eV from CCSD(T) for this value, so the main value is unsure. CCSD(T) is unsure, since its triples move it by 0.69 eV for this value.", "ωB97M-V": 3.11, "PBE0-D3(BJ)": 2.84, "r²SCAN-D4": 2.45, "B2GP-PLYP-D3(BJ)": 2.64, "CCSD(T)": 2.73}, {"member": "TiCl3(NH2)", "ωB97M-V": 2.45, "PBE0-D3(BJ)": 2.21, "r²SCAN-D4": 1.86, "B2GP-PLYP-D3(BJ)": 2.06, "CCSD(T)": 2.14}, {"member": "TiCl2(NH2)2", "ωB97M-V": 1.76, "PBE0-D3(BJ)": 1.54, "r²SCAN-D4": 1.21, "B2GP-PLYP-D3(BJ)": 1.43, "CCSD(T)": 1.48}, {"member": "TiCl(NH2)3", "ωB97M-V": 0.97, "PBE0-D3(BJ)": 0.77, "r²SCAN-D4": 0.47, "B2GP-PLYP-D3(BJ)": 0.69, "CCSD(T)": 0.74}, {"member": "Ti(NH2)4", "ωB97M-V": 0.3, "PBE0-D3(BJ)": 0.11, "r²SCAN-D4": -0.14, "B2GP-PLYP-D3(BJ)": 0.08, "CCSD(T)": 0.13}], "agreement": {"margin": 0.05, "all methods": {"on_each_member's_sign": {"agree": 4, "disagree": 1}, "on_each_pair's_order": {"agree": 10, "disagree": 0}}, "PBE0-D3(BJ) against ωB97M-V": {"on_each_member's_sign": {"agree": 5, "disagree": 0}, "on_each_pair's_order": {"agree": 10, "disagree": 0}, "mean_difference": -0.224, "mean_absolute_difference_as_percent_of_the_mean_size": 13.0, "mean_absolute_difference_in_changes_between_members_as_percent_of_their_mean_size": 2.8}, "r²SCAN-D4 against ωB97M-V": {"on_each_member's_sign": {"agree": 4, "disagree": 1}, "on_each_pair's_order": {"agree": 10, "disagree": 0}, "mean_difference": -0.548, "mean_absolute_difference_as_percent_of_the_mean_size": 31.9, "mean_absolute_difference_in_changes_between_members_as_percent_of_their_mean_size": 7.5}, "B2GP-PLYP-D3(BJ) against ωB97M-V": {"on_each_member's_sign": {"agree": 5, "disagree": 0}, "on_each_pair's_order": {"agree": 10, "disagree": 0}, "mean_difference": -0.338, "mean_absolute_difference_as_percent_of_the_mean_size": 19.7, "mean_absolute_difference_in_changes_between_members_as_percent_of_their_mean_size": 8.6}, "CCSD(T) against ωB97M-V": {"on_each_member's_sign": {"agree": 5, "disagree": 0}, "on_each_pair's_order": {"agree": 10, "disagree": 0}, "mean_difference": -0.274, "mean_absolute_difference_as_percent_of_the_mean_size": 15.9, "mean_absolute_difference_in_changes_between_members_as_percent_of_their_mean_size": 7.0}}}, {"quantity": "the peak of the total cross section for ionisation by electrons, in Å²", "methods_and_checks": ["The binary-encounter-Bethe (BEB) model, on PySCF's Hartree–Fock orbitals with its threshold moved to DFT's ionisation energy, or on G₀W₀'s levels from ωB97X-D3(BJ). Both have core potentials beyond Ne. On 1 measured peak cross section of a transition metal's compound, BEB on Hartree–Fock's levels is off by 0.30 Å² (2.0%), but that is too few to judge."], "members": [{"member": "TiCl4", "BEB on Hartree–Fock's levels": 14.7, "BEB on G₀W₀'s levels": 16.5}, {"member": "TiCl3(NH2)", "BEB on Hartree–Fock's levels": 14.3, "BEB on G₀W₀'s levels": 16.4}, {"member": "TiCl2(NH2)2", "BEB on Hartree–Fock's levels": 14.2, "BEB on G₀W₀'s levels": 16.3}, {"member": "TiCl(NH2)3", "BEB on Hartree–Fock's levels": 14.1, "BEB on G₀W₀'s levels": 16.3}, {"member": "Ti(NH2)4", "BEB on Hartree–Fock's levels": 14.4, "BEB on G₀W₀'s levels": 16.3}], "agreement": {"BEB on G₀W₀'s levels against BEB on Hartree–Fock's levels": {"on_each_member's_sign": {"agree": 5, "disagree": 0}, "on_each_pair's_order": {"agree": 6, "disagree": 1, "too_close_to_tell": 3}, "mean_difference": 2.02, "mean_absolute_difference_as_percent_of_the_mean_size": 14.1, "mean_absolute_difference_in_changes_between_members_as_percent_of_their_mean_size": 71.4}}}, {"quantity": "the mean static electronic polarisability, in Å³", "methods_and_checks": ["ωB97M-V without its VV10 term, in PySCF, with all electrons in x2c-TZVPPall and diffuse functions. The polarisability is the electronic part alone, from the dipole in small static fields. The check that follows covers only the members that are marked as within it. On 16 measured polarisabilities (of hydrides, halides, three metallocenes and OsO4), ωB97M-V is off by a mean of 0.31 Å³ (3.6%), which passes the limit of 6% that was set beforehand, as do its trends."], "members": [{"member": "TiCl4", "ωB97M-V": 13.9}, {"member": "TiCl3(NH2)", "ωB97M-V": 13.3}, {"member": "TiCl2(NH2)2", "ωB97M-V": 12.7}, {"member": "TiCl(NH2)3", "ωB97M-V": 12.1}, {"member": "Ti(NH2)4", "ωB97M-V": 11.7}]}]}